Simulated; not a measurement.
{"formula": "Sb2Te3", "space_group": "R-3m", "property": "an error bar on a formation energy", "method": {"name": "BEEF-vdW's ensemble, starting from the crystal as relaxed in r²SCAN+rVV10", "program": "VASP 6.6.1", "settings": {"compare": "elements"}, "run_in": "BEEF-vdW", "as_run": ["Energies in BEEF-vdW, by VASP. Each spread is one standard deviation over its ensemble of functionals, with the structures and densities held.", "The crystal was relaxed again in BEEF-vdW, and its volume grew by 8.9%."], "by_quantity": ["formation energy: BEEF-vdW, with its ensemble's spread"], "in_general": "The crystal, its elements and competing phases are relaxed in BEEF-vdW, a trained functional with an ensemble of variants (Wellendorff et al., 2012). Of our 124 nonmagnetic compounds, 65% had a measured enthalpy within one spread. BEEF-vdW's formation enthalpies were 0.18 eV per atom too shallow for insulators, 0.12 for carbides, nitrides and borides, and about right for intermetallics. The spread misses errors that all variants share, as in NiO. VASP gives the energies, their parts, forces and stresses, and ASE makes the ensemble's members from the parts. Our own scripts step the structures to their minima, take differences between phases, and work out the members' spread and shares."}, "notes": ["Energies in BEEF-vdW, by VASP. Each spread is one standard deviation over its ensemble of functionals, with the structures and densities held.", "It wasn't set against any competing phase."], "caution": "Some of these results are doubtful; see the notes after them.", "structure": {"cell": {"a": 4.284, "c": 31}, "sites": [["Sb", "6c", 0, 0, 0.3971], ["Te", "3a", 0, 0, 0], ["Te", "6c", 0, 0, 0.2148]], "relaxed_in": "r²SCAN+rVV10", "starting_structure": "a measured one from the Crystallography Open Database"}, "values": {"formation_energy_in_BEEF-vdW_in_eV_per_atom": "-0.114 (relaxed again to a volume 9% larger than its ground state's)", "spread_of_the_formation_energy_over_BEEF-vdW's_ensemble_in_eV_per_atom": "0.045 (relaxed again to a volume 9% larger than its ground state's)"}, "notes_on_the_results": {"notes": ["The crystal was relaxed again in BEEF-vdW, and its volume grew by 8.9%.", "Formation energy: −0.114 eV per atom, with a spread of 0.045, from rhombohedral Sb (space group R-3m) and trigonal Te (space group P3_121).", "In BEEF-vdW the crystal relaxed again to a volume 9% larger than its ground state's. So a difference from a value for the ground state's structure may be partly the structure's."], "on_the_method": {"uncertainty_of_the_calculation": {"formation energy": "0.04 eV per atom"}}}, "run_times": {"this_calculation": ["VASP, BEEF-vdW single point (5 atoms, 49 k-points, light settings): 90 s on 16 vCPUs (AMD EPYC).", "The learned potential PET-OMat, finite-difference Hessian to precondition DFT's relaxation, 2 runs (5 atoms): 8 to 9 s each on 4 vCPUs (AMD EPYC).", "VASP, BEEF-vdW relaxation, 2 runs (5 atoms): 2.5 min (100 k-points, 5 steps) and 4.8 min (121 k-points, 4 steps) on 16 vCPUs (AMD EPYC).", "VASP, BEEF-vdW single point with its error ensemble, 3 runs: from 13 s (3 atoms, 240 k-points) to 79 s (2 atoms, 12×12×12 k-mesh) on 16 vCPUs (AMD EPYC), summing to 1.9 min.", "Together these used 2.9 vCPU-hours."]}}